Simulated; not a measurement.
{"formula": "Na2PbNp3S8", "space_group": "R3m", "property": "orbital make-up of the electronic states", "method": {"name": "r²SCAN+rVV10, with Löwdin's projections of the states", "program": "our DFT code", "known_error": "In our tests on 61 crystals, our DFT code and VASP agreed within 0.05 eV on a centre and 1 point on a share nine times in ten, but another choice of orbitals often changes a share by 10 to 60% of itself, and typically moves a centre by 0.1 eV, or by 0.3 for an early metal's d and 0.7 for a metal's p."}, "notes": ["Our DFT code projects the states on free atoms' orbitals, made orthogonal by Löwdin's method, and our own script averages over energy, so counts and shares are approximate.", "A shell's centre is the mean energy of the middle 80% of its filled states, over all its element's atoms, and its marks are the means around their 10% and 90% points. Its count includes its share of the bonds, so a formally empty shell has one too.", "Energies are from the valence-band top, and states are counted down to −12 eV, or −17 for Pb 6s, Pb 6p, Np 6d and S 3p. A shell may have gaps between its marks, so its centre is a mean and needn't be a level. Weight in a distant band can pull a mark far out, and the centre too.", "In reality the 5f states of Np are much changed by spin–orbit coupling and by correlation, which are left out, so their figures are only a rough guide.", "The shares of the highest filled and the lowest empty state are means over any states that are degenerate with them. Those within 0.3 eV can differ, since a flatter band nearby can outweigh that state.", "The rest of the states lies in shells that aren't named, such as most elements' outer s, or in no orbital, as between the atoms. Most metals' empty p shells aren't projected on, so their neighbours' counts and shares take in part of that weight.", "The d shell of Np is wide enough to take in part of the neighbours' states, so its weight in the filled states can be too high.", "These states are calculated without spin–orbit coupling, which would split Pb 6p.", "The remaining notes are on the crystal's structure and ground state.", "A partly filled 5f shell has several states in r²SCAN, and a calculation can end in one that is up to 0.1 eV per atom above the lowest, with another gap and another ranking of the magnetic orders.", "The ground state's moments on neptunium are the spins alone, without the orbital moments that spin–orbit coupling brings. The real moments on neptunium, and their order, may be quite different, or they may vanish.", "r²SCAN puts the filled 5f levels of neptunium too high and the empty ones too low, so the real gap may be much wider than r²SCAN's.", "With spin–orbit coupling a gap in r²SCAN+rVV10 is usually too narrow, so it needn't be nearer the real one than the gap without.", "r²SCAN+rVV10 can choose the wrong magnetic order, or give one to a crystal that really has none."], "values": {"filled_shells": {"Pb 6s": {"electrons_per_atom": 1.9, "centre_eV": -6.94, "lower_mark_eV": -10.0, "upper_mark_eV": -0.9}, "Pb 6p": {"electrons_per_atom": 1.4, "centre_eV": null, "lower_mark_eV": null, "upper_mark_eV": -1.5}, "Np 6d": {"electrons_per_atom": 2.2, "centre_eV": null, "lower_mark_eV": null, "upper_mark_eV": -1.6}, "Np 5f": {"electrons_per_atom": 3.9, "centre_eV": -0.88, "lower_mark_eV": -2.1, "upper_mark_eV": -0.3}, "S 3p": {"electrons_per_atom": 4.6, "centre_eV": -2.17, "lower_mark_eV": -3.4, "upper_mark_eV": -1.0}}, "shares_within_0.3_eV_of_the_valence_band_top_percent": {"Np 5f": 49, "S 3p": 40, "Pb 6s": 5, "Np 6d": 2, "Pb 6p": 1, "the rest": 2}, "shares_within_0.3_eV_of_the_conduction_band_bottom_percent": {"Np 5f": 85, "S 3p": 7, "Np 6d": 4, "Pb 6p": 1, "the rest": 2}, "shares_of_the_highest_filled_state_percent": {"S 3p": 50, "Np 5f": 35, "Pb 6s": 9, "Np 6d": 2, "the rest": 3}, "shares_of_the_lowest_empty_state_percent": {"Np 5f": 89, "S 3p": 5, "Pb 6p": 2, "Np 6d": 1, "the rest": 2}}, "structure": {"cell": {"a": 8.178, "c": 20.048}, "sites": [["Na", "3a", 0, 0, 0], ["Na", "3a", 0, 0, 0.3764], ["Pb", "3a", 0, 0, 0.6143], ["Np", "9b", 0.1689, 0.8311, 0.8293], ["S", "3a", 0, 0, 0.2356], ["S", "3a", 0, 0, 0.7599], ["S", "9b", 0.1533, 0.8467, 0.0928], ["S", "9b", 0.1838, 0.8162, 0.5697]], "relaxed_in": "r²SCAN+rVV10", "starting_structure": "a calculated one from the Alexandria database"}, "ground_state": {"method": "r²SCAN+rVV10", "program": "our DFT code", "energy_above_hull_meV_per_atom": 100, "magnetic_order": "antiferromagnetic"}, "notes_on_the_results": {"notes": ["Part of Pb 6p lies far down, among the s bands, which pull its lower mark down to −11.8 eV, and can pull its centre too, which comes out at −3.87 eV, so neither is given as a value.", "Part of Np 6d lies far down, among the s bands, which pull its lower mark down to −12.0 eV, and can pull its centre too, which comes out at −4.19 eV, so neither is given as a value."]}, "run_times": {"this_property": ["Our DFT code, r²SCAN+rVV10 single point with density of states (28 atoms, 5×5×5 k-mesh, 8×8×8 k-mesh for the density of states, spin-polarised): 12 min on 32 vCPUs (AMD EPYC)."]}}